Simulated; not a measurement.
{"formula": "KMn(SO4)2", "space_group": "P-1", "property": "relaxed structure and formation energy", "method": {"name": "r²SCAN+U (U = 1.7 eV on Mn)", "program": "dft", "known_error": "On oxides and halides with a U in our tests, it missed measured formation enthalpies by 0.03 eV per atom and volumes by 1% on average. Its competing phases and elements may have used any of our builds. Put on one zero, their energies agreed within 0.13 meV per atom in nine of ten, but about one magnetic run in fifty ended in another state."}, "notes": ["The hull is built from a list of measured and predicted phases of these elements, in the same method. Most of those were relaxed by a learned potential and then loosely by DFT, which in a few left the potential's cell as it was.", "The energies of the metals with a U, and of O₂, F₂ and Cl₂, each have a shift that is fitted to measured formation enthalpies.", "A label such as O1 counts that element's sites, in the structure's order.", "The formation energy is relative to bcc K, Mn's fitted energy, orthorhombic S₈ and O₂'s fitted energy.", "Our list of phases has no other structure of this formula, so none was compared.", "In our tests on oxides, the gap in r²SCAN with a U missed measured ones by 0.5 eV on average, and was about as often too wide as too narrow.", "r²SCAN+U can choose the wrong magnetic order, or give one to a crystal that really has none."], "caution": "Some of these results are doubtful; see the notes after them.", "values": {"formation_energy_eV_per_atom": -1.843, "energy_above_hull_meV_per_atom": 0, "band_gap_eV": 1.28, "gap_is_direct": false, "least_direct_gap_eV": 1.47, "density_g_per_cm3": 2.9, "volume_Å3_per_atom": 13.67, "magnetic_order": "ferromagnetic", "kind_of_order_is_decided_in_this_method": false, "net_moment_μB_per_formula_unit": 4.0, "dimensions_of_bonding": 3, "is_polar": false, "nearest_neighbours_Å": {"S–O": 1.45, "Mn–O": 1.92, "K–O": 2.8}, "neighbours": {"K": "10 O at 2.80 to 3.18 Å", "Mn": "6 O (2 at 1.92, 2 at 1.94 and 2 at 2.21 Å) [MnO₆ octahedron, uneven bonds, angles 86 to 94°]", "S": "4 O at 1.45 to 1.51 Å", "O1": "1 S at 1.49 Å and 1 Mn at 1.92 Å (S–O–Mn 142°)", "O2": "1 S at 1.51 Å, 1 Mn at 1.94 Å (S–O–Mn 134°) and 1 K at 2.80 Å", "O3": "1 S at 1.47 Å, 1 Mn at 2.21 Å (S–O–Mn 135°) and 1 K at 2.89 Å", "O4": "1 S at 1.45 Å and 3 K (1 at 2.82, 1 at 3.11 and 1 at 3.18 Å)"}, "shortest_distances_of_other_pairs_Å": {"K–S": 3.55, "K–Mn": 3.95}, "lowest_mixture_of_other_formulas": [{"formula": "Mn2(SO4)3", "space_group": "P2_1/c", "share_of_atoms": 0.425, "formation_energy_eV_per_atom": -1.668, "structure_is_from": "the Materials Project"}, {"formula": "K2S2O7", "space_group": "C2/c", "share_of_atoms": 0.367, "formation_energy_eV_per_atom": -1.902, "structure_is_from": "the Materials Project"}, {"formula": "K2Mn2(SO4)3", "space_group": "P2_12_12_1", "share_of_atoms": 0.158, "formation_energy_eV_per_atom": -1.971, "structure_is_from": "the Materials Project"}, {"formula": "MnO2", "space_group": "P4_2/mnm", "share_of_atoms": 0.05, "formation_energy_eV_per_atom": -1.836, "structure_is_from": "the Materials Project"}], "energy_above_that_mixture_meV_per_atom": -33}, "structure": {"cell": {"a": 4.678, "b": 4.873, "c": 7.896, "alpha": 82.94, "beta": 85.67, "gamma": 66.69}, "sites": [["K", "1a", 0, 0, 0], ["Mn", "1b", 0, 0, 0.5], ["S", "2i", 0.3803, 0.3698, 0.2969], ["O", "2i", 0.2372, 0.2434, 0.4448], ["O", "2i", 0.2701, 0.7895, 0.6884], ["O", "2i", 0.293, 0.6895, 0.3155], ["O", "2i", 0.3008, 0.3228, 0.1324]], "relaxed_in": "r²SCAN+U (U = 1.7 eV on Mn)", "before_relaxation": {"source": "a calculated one from the Open Quantum Materials Database", "space_group": "P-1", "cell": {"a": 4.639, "b": 4.784, "c": 7.641, "alpha": 82.34, "beta": 84.33, "gamma": 67.92}, "sites": [["K", "1a", 0, 0, 0], ["Mn", "1b", 0, 0, 0.5], ["S", "2i", 0.3884, 0.3786, 0.2904], ["O", "2i", 0.2474, 0.2495, 0.4507], ["O", "2i", 0.2616, 0.7647, 0.6949], ["O", "2i", 0.291, 0.7066, 0.3033], ["O", "2i", 0.3157, 0.3158, 0.1231]]}}, "notes_on_the_results": {"notes": ["DFT reaches this structure both by itself and after a learned potential has taken the relaxation's first steps. No distortion of lower symmetry was looked for, except any that an order of spins or orbitals brings, so the crystal may be unstable against one.", "Through its 6 O, Mn shares corners with 6 S. Through its 4 O, S shares corners with 3 Mn. That count leaves out K.", "The magnetic order is undecided, since the lowest states are too close to rank with confidence.", "Occupations of the d shells' natural orbitals, out of 1 for each spin, with U = 1.7 eV on Mn: Mn, majority 0.99 × 3, 0.98, 0.43 and minority 0.22, 0.13, 0.09, 0.06, 0.05.", "The electrons with a U may settle in several states, and this is the lowest that a search found in this cell.", "The band gap is indirect, from the zone-boundary point k = (0.5, 0.5, 0.5) to a point near k = (0, 0.29, 0.29). Both edges of the gap belong to the majority spin. The least direct gap within one spin lies at a point near k = (0.2, 0.42, 0.35). Here k is in the reciprocal axes of the conventional cell."]}, "run_times": {"relaxation_and_ground_state": ["The learned potential PET-OMat, first guess at the structure, which DFT may not use (12 atoms): 13 s on 4 vCPUs (AMD EPYC).", "r²SCAN+U single point, 7 runs (12 atoms, spin-polarised): from 10 s (32 k-points, light settings) to 25 s (75 k-points) on 4 vCPUs, summing to 2.2 min.", "r²SCAN+U single point, 14 runs (spin-polarised): from 8 s (24 atoms, 40 k-points, light settings) to 42 s (24 atoms, 128 k-points) on 16 vCPUs (Intel Xeon), summing to 3.8 min.", "r²SCAN+U search for the lowest filling of the orbitals, 3 runs (12 atoms, 18 k-points, spin-polarised, light settings): 10 to 19 s each on 4 vCPUs (Intel Xeon), summing to 40 s.", "r²SCAN+U relaxation, 2 runs (12 atoms, spin-polarised): 14 s (48 k-points, 7 steps) and 21 s (75 k-points, 8 steps) on 16 vCPUs (Intel Xeon).", "r²SCAN+U single point with band energies, 3 runs (12 atoms, 256 k-points, spin-polarised): from 16 s (bands at 15 k-points) to 35 s (bands at 227 k-points) on 16 vCPUs (Intel Xeon), summing to 74 s.", "Together these used 1.7 vCPU-hours."]}}